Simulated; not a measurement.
{"series": "Fluorite oxides with 2 Sc on cation sites and 2 H on anion sites, in a cell of 32 formula units, stress-free", "what_changes": "the host", "about": "These values are gathered from the members' own records, and the series may have further members that aren't given here. A pair of members is compared in the methods that have both. The methods disagree on it if two put it in opposite orders, each by more than any stated margin, and it's otherwise too close to tell if one is within that margin. Signs are counted likewise. A percentage is null where the mean size is within the margin. Agreement between methods doesn't show that they're right.", "quantities": [{"quantity": "the monoclinic (P2₁/c) phase's energy over the polar phase's, in meV per formula unit", "methods_and_checks": ["DFT, from structures that the learned potential PET-MAD proposed. Each semilocal functional has its own relaxations, and any other method is a single point on those of r²SCAN+rVV10. The nearest checks against measurements follow, for r²SCAN+rVV10. The tetragonal phase's energy over the monoclinic's at 0 K, against the heats of that change in hot HfO2 and ZrO2: 28% too high on 2 values (mark 30%); the change is 98% off. This missed our marks. Whether the dopants with which one lab found a high remanent polarisation (Y, La, Sr, Ba, Nd, Sm and Er) favour polar over monoclinic HfO2, at 6.25%, more than those with a low one (Al, Ga, In, Mg, Co and Ni): 42 of 42 pairs go the right way. This met our marks. The order within either group wasn't tested. Which way HfO2's phases move with more Y, Sr, Ba, Mg or Ce, against experiment: 5 of 6 go the right way. This met our marks. The wrong one is Mg's."], "members": [{"member": "Hf0.5Zr0.5O2", "r²SCAN+rVV10": -43.4, "r²SCAN": -60.0, "PBEsol": -60.1, "LDA": -48.2, "HSE06": -71.1}, {"member": "HfO2", "r²SCAN+rVV10": -49.4, "r²SCAN": -66.4, "PBEsol": -64.8, "LDA": -54.2, "HSE06": -74.6}, {"member": "ZrO2", "r²SCAN+rVV10": -39.2, "r²SCAN": -55.3, "PBEsol": -56.8, "LDA": -44.2, "HSE06": -68.4}], "agreement": {"margin": 2.0, "all methods": {"on_each_member's_sign": {"agree": 3, "disagree": 0}, "on_each_pair's_order": {"agree": 3, "disagree": 0}}, "r²SCAN against r²SCAN+rVV10": {"on_each_member's_sign": {"agree": 3, "disagree": 0}, "on_each_pair's_order": {"agree": 3, "disagree": 0}, "mean_difference": -16.6, "mean_absolute_difference_as_percent_of_the_mean_size": 37.7, "mean_absolute_difference_in_changes_between_members_as_percent_of_their_mean_size": 8.8}, "PBEsol against r²SCAN+rVV10": {"on_each_member's_sign": {"agree": 3, "disagree": 0}, "on_each_pair's_order": {"agree": 3, "disagree": 0}, "mean_difference": -16.6, "mean_absolute_difference_as_percent_of_the_mean_size": 37.7, "mean_absolute_difference_in_changes_between_members_as_percent_of_their_mean_size": 21.6}, "LDA against r²SCAN+rVV10": {"on_each_member's_sign": {"agree": 3, "disagree": 0}, "on_each_pair's_order": {"agree": 3, "disagree": 0}, "mean_difference": -4.87, "mean_absolute_difference_as_percent_of_the_mean_size": 11.1, "mean_absolute_difference_in_changes_between_members_as_percent_of_their_mean_size": 2.0}, "HSE06 against r²SCAN+rVV10": {"on_each_member's_sign": {"agree": 3, "disagree": 0}, "on_each_pair's_order": {"agree": 3, "disagree": 0}, "mean_difference": -27.4, "mean_absolute_difference_as_percent_of_the_mean_size": 62.2, "mean_absolute_difference_in_changes_between_members_as_percent_of_their_mean_size": 39.2}}}, {"quantity": "the tetragonal (P4₂/nmc) phase's energy over the polar phase's, in meV per formula unit", "methods_and_checks": ["DFT, from structures that the learned potential PET-MAD proposed. Each semilocal functional has its own relaxations, and any other method is a single point on those of r²SCAN+rVV10. The nearest checks against measurements follow, for r²SCAN+rVV10. The tetragonal phase's energy over the monoclinic's at 0 K, against the heats of that change in hot HfO2 and ZrO2: 28% too high on 2 values (mark 30%); the change is 98% off. This missed our marks. Whether the dopants with which one lab found a high remanent polarisation (Y, La, Sr, Ba, Nd, Sm and Er) favour polar over monoclinic HfO2, at 6.25%, more than those with a low one (Al, Ga, In, Mg, Co and Ni): 42 of 42 pairs go the right way. This met our marks. The order within either group wasn't tested. Which way HfO2's phases move with more Y, Sr, Ba, Mg or Ce, against experiment: 5 of 6 go the right way. This met our marks. The wrong one is Mg's."], "members": [{"member": "Hf0.5Zr0.5O2", "r²SCAN+rVV10": 49.2, "r²SCAN": 52.1, "PBEsol": 45.9, "LDA": 34.2, "HSE06": 50.7}, {"member": "HfO2", "r²SCAN+rVV10": 70.0, "r²SCAN": 70.8, "PBEsol": 64.9, "LDA": 58.1, "HSE06": 65.9}, {"member": "ZrO2", "r²SCAN+rVV10": 23.3, "r²SCAN": 27.5, "PBEsol": 22.1, "LDA": 5.9, "HSE06": 28.6}], "agreement": {"margin": 2.0, "all methods": {"on_each_member's_sign": {"agree": 3, "disagree": 0}, "on_each_pair's_order": {"agree": 3, "disagree": 0}}, "r²SCAN against r²SCAN+rVV10": {"on_each_member's_sign": {"agree": 3, "disagree": 0}, "on_each_pair's_order": {"agree": 3, "disagree": 0}, "mean_difference": 2.63, "mean_absolute_difference_as_percent_of_the_mean_size": 5.5, "mean_absolute_difference_in_changes_between_members_as_percent_of_their_mean_size": 7.3}, "PBEsol against r²SCAN+rVV10": {"on_each_member's_sign": {"agree": 3, "disagree": 0}, "on_each_pair's_order": {"agree": 3, "disagree": 0}, "mean_difference": -3.2, "mean_absolute_difference_as_percent_of_the_mean_size": 6.7, "mean_absolute_difference_in_changes_between_members_as_percent_of_their_mean_size": 8.4}, "LDA against r²SCAN+rVV10": {"on_each_member's_sign": {"agree": 3, "disagree": 0}, "on_each_pair's_order": {"agree": 3, "disagree": 0}, "mean_difference": -14.8, "mean_absolute_difference_as_percent_of_the_mean_size": 31.1, "mean_absolute_difference_in_changes_between_members_as_percent_of_their_mean_size": 11.8}, "HSE06 against r²SCAN+rVV10": {"on_each_member's_sign": {"agree": 3, "disagree": 0}, "on_each_pair's_order": {"agree": 3, "disagree": 0}, "mean_difference": 0.9, "mean_absolute_difference_as_percent_of_the_mean_size": 7.6, "mean_absolute_difference_in_changes_between_members_as_percent_of_their_mean_size": 20.1}}}, {"quantity": "the polar phase's gap, in eV", "methods_and_checks": ["DFT, from structures that the learned potential PET-MAD proposed. Each semilocal functional has its own relaxations, and any other method is a single point on those of r²SCAN+rVV10. The gap counts a defect's level. The nearest checks against measurements follow. The HSE06 gap, against a film of Hf0.5Zr0.5O2: 6% too high on 1 value (mark 10%). This met our marks."], "members": [{"member": "Hf0.5Zr0.5O2", "r²SCAN+rVV10": 4.52, "r²SCAN": 4.52, "PBEsol": 3.97, "LDA": 3.97, "HSE06": 5.61}, {"member": "HfO2", "r²SCAN+rVV10": 4.78, "r²SCAN": 4.79, "PBEsol": 4.23, "LDA": 4.22, "HSE06": 5.93}, {"member": "ZrO2", "r²SCAN+rVV10": 4.33, "r²SCAN": 4.34, "PBEsol": 3.81, "LDA": 3.8, "HSE06": 5.4}], "agreement": {"margin": 0.03, "all methods": {"on_each_member's_sign": {"agree": 3, "disagree": 0}, "on_each_pair's_order": {"agree": 3, "disagree": 0}}, "r²SCAN against r²SCAN+rVV10": {"on_each_member's_sign": {"agree": 3, "disagree": 0}, "on_each_pair's_order": {"agree": 3, "disagree": 0}, "mean_difference": 0.00667, "mean_absolute_difference_as_percent_of_the_mean_size": 0.1, "mean_absolute_difference_in_changes_between_members_as_percent_of_their_mean_size": 2.2}, "PBEsol against r²SCAN+rVV10": {"on_each_member's_sign": {"agree": 3, "disagree": 0}, "on_each_pair's_order": {"agree": 3, "disagree": 0}, "mean_difference": -0.54, "mean_absolute_difference_as_percent_of_the_mean_size": 11.9, "mean_absolute_difference_in_changes_between_members_as_percent_of_their_mean_size": 6.7}, "LDA against r²SCAN+rVV10": {"on_each_member's_sign": {"agree": 3, "disagree": 0}, "on_each_pair's_order": {"agree": 3, "disagree": 0}, "mean_difference": -0.547, "mean_absolute_difference_as_percent_of_the_mean_size": 12.0, "mean_absolute_difference_in_changes_between_members_as_percent_of_their_mean_size": 6.7}, "HSE06 against r²SCAN+rVV10": {"on_each_member's_sign": {"agree": 3, "disagree": 0}, "on_each_pair's_order": {"agree": 3, "disagree": 0}, "mean_difference": 1.1, "mean_absolute_difference_as_percent_of_the_mean_size": 24.3, "mean_absolute_difference_in_changes_between_members_as_percent_of_their_mean_size": 17.8}}}, {"quantity": "the barrier to uniform reversal by the tetragonal structure, in meV per formula unit", "methods_and_checks": ["DFT, from structures that the learned potential PET-MAD proposed. Each semilocal functional has its own relaxations, and any other method is a single point on those of r²SCAN+rVV10. A barrier is its top over the starting state, so it leaves out the larger climb from any lower structure on the way. Barriers have no measured values. The nearest checks against measurements follow, for r²SCAN+rVV10. The steepest slope of a uniform reversal's energy against its polarisation, on the route where it's least, against the coercive fields along c of (111) HfO2 films with Ce, Y or Zr: 7.7 times as large on 5 values (mark 50%). This missed our marks. Films switch by nuclei and moving walls."], "members": [{"member": "Hf0.5Zr0.5O2", "r²SCAN+rVV10": 58.7, "r²SCAN": 60.9, "PBEsol": 55.7, "LDA": 52.6, "HSE06": 56.6}, {"member": "HfO2", "r²SCAN+rVV10": 79.2, "r²SCAN": 79.3, "PBEsol": 73.9, "LDA": 71.8, "HSE06": 74.6}, {"member": "ZrO2", "r²SCAN+rVV10": 40.4, "r²SCAN": 40.0, "PBEsol": 39.3, "LDA": 35.7, "HSE06": 39.9}], "agreement": {"margin": 2.0, "all methods": {"on_each_member's_sign": {"agree": 3, "disagree": 0}, "on_each_pair's_order": {"agree": 3, "disagree": 0}}, "r²SCAN against r²SCAN+rVV10": {"on_each_member's_sign": {"agree": 3, "disagree": 0}, "on_each_pair's_order": {"agree": 3, "disagree": 0}, "mean_difference": 0.633, "mean_absolute_difference_as_percent_of_the_mean_size": 1.5, "mean_absolute_difference_in_changes_between_members_as_percent_of_their_mean_size": 6.7}, "PBEsol against r²SCAN+rVV10": {"on_each_member's_sign": {"agree": 3, "disagree": 0}, "on_each_pair's_order": {"agree": 3, "disagree": 0}, "mean_difference": -3.13, "mean_absolute_difference_as_percent_of_the_mean_size": 5.3, "mean_absolute_difference_in_changes_between_members_as_percent_of_their_mean_size": 10.8}, "LDA against r²SCAN+rVV10": {"on_each_member's_sign": {"agree": 3, "disagree": 0}, "on_each_pair's_order": {"agree": 3, "disagree": 0}, "mean_difference": -6.07, "mean_absolute_difference_as_percent_of_the_mean_size": 10.2, "mean_absolute_difference_in_changes_between_members_as_percent_of_their_mean_size": 7.0}, "HSE06 against r²SCAN+rVV10": {"on_each_member's_sign": {"agree": 3, "disagree": 0}, "on_each_pair's_order": {"agree": 3, "disagree": 0}, "mean_difference": -2.4, "mean_absolute_difference_as_percent_of_the_mean_size": 4.0, "mean_absolute_difference_in_changes_between_members_as_percent_of_their_mean_size": 10.6}}}, {"quantity": "the barrier to uniform reversal across the cation planes, in meV per formula unit", "methods_and_checks": ["DFT, from structures that the learned potential PET-MAD proposed. Each semilocal functional has its own relaxations, and any other method is a single point on those of r²SCAN+rVV10. A barrier is its top over the starting state, so it leaves out the larger climb from any lower structure on the way. Barriers have no measured values. The nearest checks against measurements follow, for r²SCAN+rVV10. The steepest slope of a uniform reversal's energy against its polarisation, on the route where it's least, against the coercive fields along c of (111) HfO2 films with Ce, Y or Zr: 7.7 times as large on 5 values (mark 50%). This missed our marks. Films switch by nuclei and moving walls."], "members": [{"member": "Hf0.5Zr0.5O2", "r²SCAN+rVV10": 140.6, "r²SCAN": 152.3, "PBEsol": 143.5, "LDA": 140.7, "HSE06": 170.4}, {"member": "HfO2", "note": "Its own record lists a doubt. In LDA the band across the cation planes settled on another way than in r²SCAN+rVV10, so its top (150.8 meV per formula unit) isn't counted as this route's barrier.", "r²SCAN+rVV10": 157.6, "r²SCAN": 169.9, "PBEsol": 159.2, "HSE06": 186.7}, {"member": "ZrO2", "r²SCAN+rVV10": 123.2, "r²SCAN": 134.8, "PBEsol": 127.7, "LDA": 124.7, "HSE06": 154.7}], "agreement": {"margin": 2.0, "all methods": {"on_each_member's_sign": {"agree": 3, "disagree": 0}, "on_each_pair's_order": {"agree": 3, "disagree": 0}}, "r²SCAN against r²SCAN+rVV10": {"on_each_member's_sign": {"agree": 3, "disagree": 0}, "on_each_pair's_order": {"agree": 3, "disagree": 0}, "mean_difference": 11.9, "mean_absolute_difference_as_percent_of_the_mean_size": 8.4, "mean_absolute_difference_in_changes_between_members_as_percent_of_their_mean_size": 2.0}, "PBEsol against r²SCAN+rVV10": {"on_each_member's_sign": {"agree": 3, "disagree": 0}, "on_each_pair's_order": {"agree": 3, "disagree": 0}, "mean_difference": 3.0, "mean_absolute_difference_as_percent_of_the_mean_size": 2.1, "mean_absolute_difference_in_changes_between_members_as_percent_of_their_mean_size": 8.4}, "HSE06 against r²SCAN+rVV10": {"on_each_member's_sign": {"agree": 3, "disagree": 0}, "on_each_pair's_order": {"agree": 3, "disagree": 0}, "mean_difference": 30.1, "mean_absolute_difference_as_percent_of_the_mean_size": 21.5, "mean_absolute_difference_in_changes_between_members_as_percent_of_their_mean_size": 7.0}, "LDA against r²SCAN+rVV10": {"on_each_member's_sign": {"agree": 2, "disagree": 0}, "on_each_pair's_order": {"agree": 1, "disagree": 0}, "mean_difference": 0.8, "mean_absolute_difference_as_percent_of_the_mean_size": 0.6, "mean_absolute_difference_in_changes_between_members_as_percent_of_their_mean_size": 8.0}}}, {"quantity": "the barrier on the lowest free path found, in meV per formula unit", "methods_and_checks": ["DFT, from structures that the learned potential PET-MAD proposed. Each semilocal functional has its own relaxations, and any other method is a single point on those of r²SCAN+rVV10. A barrier is its top over the starting state, so it leaves out the larger climb from any lower structure on the way. On a free path the rows of atoms needn't reverse in step, so its barrier depends on the cell's size. The main method is r²SCAN+rVV10. The other methods have only the saddle that is highest in the main one. Barriers have no measured values. The nearest checks against measurements follow, for r²SCAN+rVV10. The steepest slope of a uniform reversal's energy against its polarisation, on the route where it's least, against the coercive fields along c of (111) HfO2 films with Ce, Y or Zr: 7.7 times as large on 5 values (mark 50%). This missed our marks. Films switch by nuclei and moving walls."], "members": [{"member": "Hf0.5Zr0.5O2", "r²SCAN+rVV10": 49.1, "r²SCAN": 53.2, "PBEsol": 48.6, "LDA": 48.3, "HSE06": 58.9}, {"member": "HfO2", "r²SCAN+rVV10": 49.5, "r²SCAN": 54.1, "PBEsol": 49.3, "LDA": 48.4, "HSE06": 59.6}, {"member": "ZrO2", "note": "Its rows are in step at its top.", "r²SCAN+rVV10": 39.8, "r²SCAN": 39.5, "PBEsol": 38.7, "LDA": 35.1, "HSE06": 39.4}], "agreement": {"margin": 2.0, "all methods": {"on_each_member's_sign": {"agree": 3, "disagree": 0}, "on_each_pair's_order": {"agree": 2, "disagree": 0, "too_close_to_tell": 1}}, "r²SCAN against r²SCAN+rVV10": {"on_each_member's_sign": {"agree": 3, "disagree": 0}, "on_each_pair's_order": {"agree": 2, "disagree": 0, "too_close_to_tell": 1}, "mean_difference": 2.8, "mean_absolute_difference_as_percent_of_the_mean_size": 6.5, "mean_absolute_difference_in_changes_between_members_as_percent_of_their_mean_size": 50.5}, "PBEsol against r²SCAN+rVV10": {"on_each_member's_sign": {"agree": 3, "disagree": 0}, "on_each_pair's_order": {"agree": 2, "disagree": 0, "too_close_to_tell": 1}, "mean_difference": -0.6, "mean_absolute_difference_as_percent_of_the_mean_size": 1.3, "mean_absolute_difference_in_changes_between_members_as_percent_of_their_mean_size": 9.3}, "LDA against r²SCAN+rVV10": {"on_each_member's_sign": {"agree": 3, "disagree": 0}, "on_each_pair's_order": {"agree": 2, "disagree": 0, "too_close_to_tell": 1}, "mean_difference": -2.2, "mean_absolute_difference_as_percent_of_the_mean_size": 4.8, "mean_absolute_difference_in_changes_between_members_as_percent_of_their_mean_size": 40.2}, "HSE06 against r²SCAN+rVV10": {"on_each_member's_sign": {"agree": 3, "disagree": 0}, "on_each_pair's_order": {"agree": 2, "disagree": 0, "too_close_to_tell": 1}, "mean_difference": 6.5, "mean_absolute_difference_as_percent_of_the_mean_size": 14.7, "mean_absolute_difference_in_changes_between_members_as_percent_of_their_mean_size": 108.2}}}, {"quantity": "the polarisation that reverses by the tetragonal structure, in μC/cm²", "methods_and_checks": ["DFT, from structures that the learned potential PET-MAD proposed. Each semilocal functional has its own relaxations, and any other method is a single point on those of r²SCAN+rVV10. The nearest checks against measurements follow, for r²SCAN+rVV10. The polarisation by the tetragonal route, against spontaneous ones inferred from Y-doped HfO2 films: 12% off on 3 values (mark 20%). This met our marks. That polarisation, against √3 times the remanent one of (111) HfO2 films with Ce, Y or Zr: 2.1 times as large on 5 values (mark 20%); the changes are 46% off; 2 of 2 go the right way. This missed our marks. A remanent value counts only the part of a film that is polar and switches."], "members": [{"member": "Hf0.5Zr0.5O2", "r²SCAN+rVV10": 51.3, "r²SCAN": 49.6, "PBEsol": 51.9, "LDA": 53.8}, {"member": "HfO2", "r²SCAN+rVV10": 51.4, "r²SCAN": 49.9, "PBEsol": 51.9, "LDA": 54.2}, {"member": "ZrO2", "r²SCAN+rVV10": 51.0, "r²SCAN": 49.3, "PBEsol": 51.7, "LDA": 53.5}], "agreement": {"margin": 0.3, "all methods": {"on_each_member's_sign": {"agree": 3, "disagree": 0}, "on_each_pair's_order": {"agree": 0, "disagree": 0, "too_close_to_tell": 3}}, "r²SCAN against r²SCAN+rVV10": {"on_each_member's_sign": {"agree": 3, "disagree": 0}, "on_each_pair's_order": {"agree": 1, "disagree": 0, "too_close_to_tell": 2}, "mean_difference": -1.63, "mean_absolute_difference_as_percent_of_the_mean_size": 3.2, "mean_absolute_difference_in_changes_between_members_as_percent_of_their_mean_size": null}, "PBEsol against r²SCAN+rVV10": {"on_each_member's_sign": {"agree": 3, "disagree": 0}, "on_each_pair's_order": {"agree": 0, "disagree": 0, "too_close_to_tell": 3}, "mean_difference": 0.6, "mean_absolute_difference_as_percent_of_the_mean_size": 1.2, "mean_absolute_difference_in_changes_between_members_as_percent_of_their_mean_size": null}, "LDA against r²SCAN+rVV10": {"on_each_member's_sign": {"agree": 3, "disagree": 0}, "on_each_pair's_order": {"agree": 1, "disagree": 0, "too_close_to_tell": 2}, "mean_difference": 2.6, "mean_absolute_difference_as_percent_of_the_mean_size": 5.1, "mean_absolute_difference_in_changes_between_members_as_percent_of_their_mean_size": null}}}, {"quantity": "the polarisation that reverses across the cation planes, in μC/cm²", "methods_and_checks": ["DFT, from structures that the learned potential PET-MAD proposed. Each semilocal functional has its own relaxations, and any other method is a single point on those of r²SCAN+rVV10. The nearest checks against measurements follow, for r²SCAN+rVV10. The polarisation by the tetragonal route, against spontaneous ones inferred from Y-doped HfO2 films: 12% off on 3 values (mark 20%). This met our marks. That polarisation, against √3 times the remanent one of (111) HfO2 films with Ce, Y or Zr: 2.1 times as large on 5 values (mark 20%); the changes are 46% off; 2 of 2 go the right way. This missed our marks. A remanent value counts only the part of a film that is polar and switches."], "members": [{"member": "Hf0.5Zr0.5O2", "r²SCAN+rVV10": 66.1, "r²SCAN": 67.2, "PBEsol": 65.9, "LDA": 65.8}, {"member": "HfO2", "r²SCAN+rVV10": 66.8, "r²SCAN": 67.9, "PBEsol": 66.5, "LDA": 66.2}, {"member": "ZrO2", "r²SCAN+rVV10": 65.4, "r²SCAN": 66.5, "PBEsol": 65.2, "LDA": 65.2}], "agreement": {"margin": 0.3, "all methods": {"on_each_member's_sign": {"agree": 3, "disagree": 0}, "on_each_pair's_order": {"agree": 3, "disagree": 0}}, "r²SCAN against r²SCAN+rVV10": {"on_each_member's_sign": {"agree": 3, "disagree": 0}, "on_each_pair's_order": {"agree": 3, "disagree": 0}, "mean_difference": 1.1, "mean_absolute_difference_as_percent_of_the_mean_size": 1.7, "mean_absolute_difference_in_changes_between_members_as_percent_of_their_mean_size": 0.0}, "PBEsol against r²SCAN+rVV10": {"on_each_member's_sign": {"agree": 3, "disagree": 0}, "on_each_pair's_order": {"agree": 3, "disagree": 0}, "mean_difference": -0.233, "mean_absolute_difference_as_percent_of_the_mean_size": 0.4, "mean_absolute_difference_in_changes_between_members_as_percent_of_their_mean_size": 7.1}, "LDA against r²SCAN+rVV10": {"on_each_member's_sign": {"agree": 3, "disagree": 0}, "on_each_pair's_order": {"agree": 3, "disagree": 0}, "mean_difference": -0.367, "mean_absolute_difference_as_percent_of_the_mean_size": 0.6, "mean_absolute_difference_in_changes_between_members_as_percent_of_their_mean_size": 28.6}}}]}